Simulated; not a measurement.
{"formula": "LaInS3", "space_group": "Pnma", "property": "point defect", "of": {"defect": "In on S's site", "site": ["S", "4c", 0.3491, 0.25, 0.5118]}, "method": {"name": "r²SCAN supercell at one k-point, searched from several starting structures in PBEsol, corrected for its size, and set against HSE06's band edges", "program": "VASP 6.6.1, with our DFT code for the band edges and the permittivity, and pydefect 0.10.1 for the correction"}, "notes": ["The remaining notes are on the crystal's structure and ground state.", "The gap in r²SCAN is typically 20 to 30% too narrow, by our tests."], "caution": "Some of these results are doubtful; see the notes after them.", "structure": {"cell": {"a": 8.061, "b": 4.034, "c": 13.656}, "sites": [["La", "4c", 0.0942, 0.25, 0.1692], ["In", "4c", 0.3387, 0.25, 0.9414], ["S", "4c", 0.1824, 0.25, 0.783], ["S", "4c", 0.3491, 0.25, 0.5118], ["S", "4c", 0.4756, 0.25, 0.1151]], "relaxed_in": "r²SCAN", "starting_structure": "a calculated one from the Open Quantum Materials Database"}, "values": {"host_band_gap_eV": 1.79, "stable_charges": [3, 2, 0, -1], "further_charges_may_be_stable": true, "transition_levels": [{"charges": "+3/+2", "above_valence_band_eV": 1.09, "below_conduction_band_eV": 0.7}, {"charges": "+2/0", "above_valence_band_eV": 1.45, "below_conduction_band_eV": 0.34}, {"charges": "0/-1", "above_valence_band_eV": 1.54, "below_conduction_band_eV": 0.25}], "formation_energy_with_fermi_level_at_valence_band_top_eV": {"+3": -1.04, "+2": 0.06, "+1": 1.51, "0": 2.96, "-1": 4.5, "-3": 8.99}, "formation_energy_with_fermi_level_in_mid_gap_eV": null, "growth_for_these_energies": {"favours_the_defect": "most", "chemical_potentials_from_elements_at_0_K_eV": {"In": -0.34, "S": -1.06}, "in_equilibrium_with": ["the phases into which the crystal would decompose, in its place", "solid La₃In₅S₁₂ from Alexandria", "solid La₃InS₆ from the Materials Project", "solid InS from the Materials Project"]}, "opposite_growth": {"chemical_potentials_from_elements_at_0_K_eV": {"In": -1.58, "S": -0.23}, "in_equilibrium_with": ["the phases into which the crystal would decompose, in its place", "solid La₃In₅S₁₂ from Alexandria", "solid La₃InS₆ from the Materials Project", "solid LaS₂ from the Materials Project"], "adds_to_formation_energy_eV": 2.07}, "unpaired_electrons": {"+3": 0, "+2": 1, "0": 1, "-1": 0}, "capture_of_a_carrier": {"charge_before": 2, "captures": "hole", "zero_phonon_line_eV": 1.09, "relaxation_energy_eV": 0.42, "mean_phonon_energy_meV": 21, "huang_rhys_factor": 19.5, "classical_barrier_to_nonradiative_capture_eV": 0.27, "emission_peak_if_radiative_eV": 0.68, "emission_width_at_300_K_eV": 0.36}}, "ground_state": {"method": "r²SCAN", "program": "our DFT code", "energy_above_hull_meV_per_atom": 20, "magnetic_order": "none"}, "notes_on_the_results": {"notes": ["Charges from +3 to −3 were calculated, in a supercell of 80 atoms whose images lie 11.4 Å apart. There, at one mean-value k-point, away from Γ, VASP relaxed 26 defect structures with PBEsol, and then, with r²SCAN, the best at each charge that the defect held. A relaxation stops, often at its first step in the second functional, once it is predicted to gain under 4 meV more in the first or 8 meV in the second, and that gain is counted. One that runs out of steps may have up to 50 meV left. The size correction (after Kumagai and Oba) uses a static permittivity of 24 to 25 by axis. Of three sites it is on the one that is lowest at a charge of −3, by 0.06 and 0.72 eV in PBEsol. Its other charges were started only there, and on another site its levels may differ.", "Aligned by the mean electrostatic potential, HSE06's valence-band top lies 0.33 eV below r²SCAN's, and its conduction-band bottom 0.12 eV above r²SCAN's, whose gap is 1.34 eV with the supercell's settings. Unless it is said below, a deep level stays put while those edges move, so its depth changes by that edge's shift.", "The level (+2/0) takes more than one electron at once, but there the charge +1 lies 0.00 eV higher, so near that a negative U isn't shown.", "At a charge of −1, it has 2 In at 2.76 Å, 2 S at 3.04 Å and 3 La at 3.07 to 3.62 Å, where S had 2 In at 2.70 Å, 3 La at 2.98 to 3.17 Å and 2 S at 3.18 Å. At a charge of 0, with one unpaired electron and 31% of the atoms' spin on one In, it has 2 In at 2.78 Å, 2 S at 2.98 to 3.02 Å and 3 La at 3.13 to 3.55 Å, where S had 2 In at 2.70 Å, 3 La at 2.98 to 3.17 Å and 2 S at 3.18 Å. At a charge of +2, with one unpaired electron and 37% of the atoms' spin on one In, it has 2 S at 2.62 Å, 2 In at 3.16 Å and 1 La at 3.27 Å, where S had 2 In at 2.70 Å, 3 La at 2.98 to 3.17 Å and 2 S at 3.18 Å (of which 2 La are now 3.28 Å away), and lies 0.4 Å off the site. At a charge of +3, it has 2 S at 2.61 Å, where S had 2 In at 2.70 Å, 3 La at 2.98 to 3.17 Å and 2 S at 3.18 Å (of which 3 La are now 3.32 to 3.37 Å away and 2 In are now 3.20 Å away), and lies 0.4 Å off the site.", "These energies put the crystal 20 meV per atom above its competing phases of other formulas, which is within the functional's error, so it is taken as level with them, which narrows the chemical potentials' range or fixes them.", "At a charge of +2 the defect can capture a hole from the valence-band top, which frees 1.09 eV. The atoms then move, by 3.5 amu^½ Å in mass-weighted distance, and give 0.42 eV to phonons, so the emission peaks at 0.68 eV. Of that relaxation, 0.15 eV is the correction for the cell's size, mostly for the ions' polarisation beyond it. The motion and its forces are only those within the cell. By the forces that set off that motion, the phonons' mean energy is 21 meV, and so the Huang–Rhys factor is 20. That makes the band 0.22 eV wide at half its height in the cold, and 0.36 eV at 300 K. The two states' parabolas cross 0.27 eV up, which is the classical barrier to capture without light. Any error in HSE06's gap passes into these energies. Stiff modes rule the phonons' mean energy, so the Huang–Rhys factor is a lower bound. In our tests in GaN, this method's emission peaks were 0.15 to 0.9 eV too low.", "Much of the conduction-band bottom lies on La, whose 4f levels r²SCAN misplaces, so the defect's levels are less sure than usual. Not every starting structure settled in the search for a distortion that traps an electron at a charge of +3, so a lower state at a charge of +2 may have been missed.", "These further numbers aren't settled. At a charge of +2 the search for a trapped electron found one that is bound by 0.75 eV, but its atoms hadn't come to rest. The distortion that traps the electron costs 0.42 eV, so that its light would peak at 0.62 eV.", "These numbers aren't settled, and are only for information. In mid-gap the formation energy came out at 1.65 eV.", "With the Fermi level less than 0.35 eV above the valence-band top its energy is below zero, so it would form until it had pushed the Fermi level back.", "At a charge of −3, where it isn't stable, the last carriers may be the band's own, which only so small a cell holds near the defect. No charge more positive than +3 was calculated, though it may reach one, so a level may be missing, and the formation energy too high. Only the nearest neighbours are listed, so longer bonds may be left out."], "on_the_method": {"known_error": "This sort of defect wasn't checked systematically, but donors' levels deeper than 0.1 eV were 0.4 eV from measured ones on average, and anion vacancies' 0.6 eV; formation energies were 0.5 eV off for Schottky and Frenkel pairs, nearly all in halides, and a like calculation of neutral oxygen vacancies was 0.8 eV off."}}, "run_times": {"this_property": ["Our DFT code, r²SCAN single point (20 atoms, 24 k-points): 8 s on 4 vCPUs (AMD EPYC 9R45).", "Our DFT code, HSE06 single point with band energies (20 atoms, 32 k-points, bands at 2 k-points): 3.7 min on 32 vCPUs (Intel Xeon).", "Our DFT code, r²SCAN single point with band energies (20 atoms, 48 k-points, bands at 4 k-points): 32 s on 4 vCPUs (Intel Xeon Platinum 8488C).", "Our DFT code, r²SCAN DFPT Γ-point phonons, permittivity and Born charges with their ground state (20 atoms, 36 k-points, further k-points of its own for the field's response): 98 s on 16 vCPUs (AMD EPYC).", "pydefect, finite-size charge corrections, 37 runs: 2 to 7 s each on 4 vCPUs, summing to 1.8 min.", "Its runs, timed or not, include those on the perfect crystal, and any on an element, but not those behind its hull of competing phases."]}}